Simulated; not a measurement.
{"material": "amorphous SiO₂/largely crystalline HfO₂ with an oxide layer of 75% Dy and 25% Ti", "family": "dipole layers between amorphous silica and largely crystalline hafnia", "design": {"dopant": "Dy", "codopant": "Ti", "share": 25}, "added_cations_1e14_per_cm2": {"Dy": 5.44, "Ti": 1.81}, "method": "Learned potentials made this structure. NEP89 quenched the two films, and PET-MAD relaxed them, and then, with every mass set to 25 u, melted the middle of the stack at 5000 K, held it at 3200 K for 4.5 ps, cooled it to 1400 K in 9 ps and then to 100 K, and relaxed it. r²SCAN in our DFT code at 500 eV (PAW, Γ point, dipole correction) then relaxed it for up to 12 steps, towards 0.12 eV/Å. Atoms tagged 0 stayed where the potentials put them, and those tagged 2 moved as one body. The undoped stacks' and crystalline oxides' values were calculated beforehand in our DFT code, with the same PAW files. A threshold shift is the vacuum step of a blank, which is the same stack with a layer of HfO₂, less this stack's. The learned potential is poor for open 4f shells, so it melted Y in place of Dy, and only the DFT relaxation tells the two apart. There Dy is trivalent, with its 4f electrons held in the core, so their levels are left out of the gap.", "check_against_measurements": "This method missed its check: for six elements, differences between mean shifts were 0.32 V off, where 0.25 was allowed and predicting no change gives 0.44. That supports a large change's direction, and not its size. The other quantities are unchecked. Measured with Dy alone, in other stacks: about −0.25 V from a 1 nm cap, of which an unknown share reached the interface (Van Elshocht et al., Journal of Vacuum Science and Technology B 27, 209, 2009). Measured with Ti alone, in other stacks: about +0.25 V for 1 nm of its oxide (Maeng et al., Applied Physics Letters 96, 082905, 2010).", "limits": "There is no silicon channel, gate metal or fixed charge, and the layer was put at the interface by hand. The potentials have no explicit long-range electrostatics. PET-MAD's energies favour large dipoles more than r²SCAN's do, so it probably exaggerates differences between layers. The slab's free faces can set its gap. The melt's height is fixed by an assumed volume for each oxide, which the added thickness mostly repeats.", "note": "This is one small glass. Its step scatters from glass to glass by 0.6 to 1.2 V, depending on the layer, so only the mean of many is a prediction. A state's shares are as our DFT code divides it among the atoms, and another division would give other shares.", "caution": "Some of these results are doubtful; see the notes after them.", "zero_of_the_shifts": "The blank only adds HfO₂ to HfO₂, which should shift nothing, yet its vacuum step lies 0.26 ± 0.05 V from that of the stack with no layer, for an unknown cause. So the zero of these shifts is unsure by about that much, and those from the blank were mostly more negative than the measured ones. This layer's mean shift is negative from the blank and positive from the stack with no layer, so the calculation doesn't show which way it moves a threshold.", "threshold_shift_of_all_cells_V": {"mean": -0.188, "standard_error": 0.069, "cells": 127, "mean_from_the_stack_with_no_layer": 0.077}, "r2SCAN": {"vacuum_step_hafnia_less_silica_eV": -1.696, "slab_gap_eV": 3.551, "highest_filled_state_shares": {"O": 0.95, "Si": 0.03, "Hf": 0.0, "Dy": 0.02, "Ti": 0.0}, "lowest_empty_state_shares": {"O": 0.22, "Si": 0.0, "Hf": 0.05, "Dy": 0.0, "Ti": 0.73}, "threshold_shift_V": 0.278, "largest_force_left_eV_per_angstrom": 0.053, "dopants": {"Dy": {"effective_coordination_number": 5.33, "oxygen_bond_angstrom": 2.262, "share_of_its_oxygens_on_Si": 0.48, "share_of_its_oxygens_on_Hf": 0.56}, "Ti": {"effective_coordination_number": 4.65, "oxygen_bond_angstrom": 1.892, "share_of_its_oxygens_on_Si": 0.09, "share_of_its_oxygens_on_Hf": 0.82}}, "Si_O_Si_bridges": 43, "oxygens_on_one_Si": 11, "O_O_bonds": 0}, "structure_from_the_learned_potentials": {"cell_angstrom": [10.5, 10.5, 29.0], "elements": "O O O O O O Si O O O O O Si Si O O Si O O Si O O Si Si O O O Si O Si Si O O O O O Si O O O Si O O Si Si Si O Si Si Si Si Si O O Si Si O O O O O Si O O Si O O O O O O O Hf O Hf Hf O Hf Hf Hf O Hf O O O O O O O Hf Hf O Hf Hf O O O O Hf O O O Hf O O O O Hf O O O O O Hf O O O Hf Hf Hf O Hf O O O Hf Hf O O O O O O O O O O Hf Hf O O O Hf O O O O O Dy Dy Dy O Dy Ti Dy O O O Dy O O O O O Ti", "tags": "110111010000111101000011111101010110011010100010111110011111100110000001211121212222122121212111212211212112111221112111122221221122122221211122111111111111111111111", "positions_angstrom": [[8.889, 3.651, 13.191], [2.586, 0.162, 13.271], [5.738, 10.232, 6.197], [8.224, 7.361, 14.648], [5.185, 6.6, 13.824], [4.994, 2.411, 9.492], [6.43, 6.566, 7.425], [0.15, 9.396, 11.303], [1.25, 0.537, 7.31], [0.655, 1.933, 5.19], [3.642, 8.702, 6.635], [6.142, 5.999, 8.947], [7.184, 3.64, 12.985], [5.299, 7.108, 9.816], [10.054, 1.359, 9.014], [5.626, 10.039, 13.5], [0.728, 7.141, 7.826], [2.321, 2.102, 9.165], [9.621, 7.134, 5.28], [8.644, 1.46, 8.165], [10.139, 5.967, 7.584], [3.02, 0.403, 5.517], [6.088, 6.527, 12.497], [9.532, 2.273, 13.845], [8.162, 9.938, 11.587], [6.277, 0.892, 11.117], [8.763, 9.494, 16.29], [1.884, 3.533, 13.684], [0.461, 9.756, 5.085], [7.524, 8.596, 10.923], [0.999, 1.764, 8.347], [5.054, 6.396, 11.246], [2.16, 6.698, 7.174], [0.821, 7.47, 9.429], [6.696, 3.408, 11.418], [4.944, 6.432, 6.711], [1.363, 0.512, 5.694], [7.637, 2.305, 9.164], [9.817, 1.195, 12.683], [7.773, 0.113, 7.938], [3.758, 1.355, 9.361], [8.379, 9.39, 5.768], [7.119, 7.728, 12.218], [7.14, 9.61, 6.825], [4.124, 10.233, 6.575], [3.674, 7.267, 7.346], [4.594, 1.838, 12.841], [10.28, 2.947, 6.175], [10.314, 7.908, 10.632], [9.231, 8.55, 15.065], [3.155, 1.281, 12.293], [6.437, 2.27, 10.268], [8.768, 7.986, 10.057], [0.056, 8.493, 7.231], [9.87, 8.713, 5.778], [5.939, 0.89, 12.727], [2.241, 2.668, 12.373], [10.321, 6.854, 11.84], [7.209, 5.363, 12.816], [1.51, 5.096, 13.534], [8.903, 2.068, 15.354], [9.252, 5.818, 6.228], [8.962, 2.128, 6.713], [6.147, 8.504, 10.044], [9.599, 10.119, 12.321], [9.746, 4.379, 5.584], [3.961, 7.389, 8.941], [6.796, 8.162, 7.489], [7.65, 5.815, 6.633], [4.055, 0.388, 8.068], [0.745, 3.134, 7.49], [3.444, 0.662, 10.802], [5.229, 6.559, 22.385], [5.528, 3.425, 16.961], [8.611, 0.068, 17.928], [8.76, 5.778, 18.269], [5.228, 2.675, 23.859], [6.932, 8.142, 19.724], [3.478, 3.971, 23.489], [1.89, 0.417, 18.102], [1.729, 2.676, 23.861], [6.98, 9.222, 23.486], [10.479, 0.193, 22.1], [6.979, 2.722, 21.904], [8.876, 9.321, 19.498], [5.231, 7.928, 23.856], [5.228, 10.368, 23.911], [2.8, 7.072, 18.109], [3.477, 2.721, 21.904], [1.671, 5.403, 18.611], [3.479, 9.222, 23.486], [5.135, 9.288, 20.233], [6.976, 3.972, 23.488], [0.162, 2.61, 19.775], [5.219, 6.851, 20.095], [10.206, 4.254, 18.613], [3.479, 0.194, 22.097], [8.744, 1.872, 20.261], [8.727, 6.558, 22.386], [10.482, 7.972, 21.9], [1.664, 9.367, 19.866], [6.671, 9.747, 18.324], [10.479, 9.219, 23.487], [1.8, 1.463, 20.18], [3.48, 5.444, 22.099], [1.41, 5.484, 16.523], [1.707, 4.029, 20.16], [1.728, 6.558, 22.384], [4.924, 6.026, 16.387], [7.467, 4.449, 18.967], [5.208, 3.86, 20.052], [8.729, 7.927, 23.857], [8.728, 10.368, 23.915], [6.932, 2.732, 19.753], [2.603, 0.75, 16.233], [0.91, 9.24, 17.389], [10.48, 2.719, 21.906], [6.714, 2.293, 15.841], [0.05, 8.202, 19.828], [3.429, 2.984, 19.833], [1.654, 2.614, 17.646], [5.23, 1.308, 22.386], [3.48, 7.971, 21.902], [1.728, 5.117, 23.912], [5.228, 5.118, 23.913], [3.619, 2.545, 16.609], [1.729, 1.308, 22.388], [8.73, 2.677, 23.861], [7.125, 6.973, 18.029], [3.835, 1.538, 18.421], [8.725, 5.118, 23.915], [6.977, 5.444, 22.099], [1.697, 6.77, 20.297], [6.982, 7.972, 21.901], [1.728, 7.926, 23.855], [6.981, 0.196, 22.098], [1.73, 10.367, 23.914], [3.346, 8.171, 19.749], [10.478, 3.972, 23.49], [8.759, 5.044, 16.369], [0.035, 6.904, 18.258], [8.693, 6.848, 20.217], [8.731, 1.309, 22.389], [10.476, 5.444, 22.101], [9.584, 9.451, 13.781], [7.091, 1.86, 13.457], [3.016, 3.538, 14.887], [3.395, 4.33, 18.223], [3.36, 5.928, 14.984], [9.879, 5.968, 13.599], [5.363, 5.362, 18.404], [0.063, 7.598, 15.29], [6.772, 5.942, 15.386], [5.107, 0.027, 18.916], [3.821, 9.986, 14.828], [5.093, 1.202, 15.776], [10.313, 1.12, 18.275], [2.756, 8.009, 15.456], [10.46, 3.476, 16.513], [3.646, 9.593, 18.241], [0.521, 2.847, 14.361], [5.435, 1.358, 20.245], [6.53, 3.876, 14.538], [7.42, 1.734, 17.809], [1.409, 7.68, 16.642]]}, "structure_after_r2SCAN": {"cell_angstrom": [10.5, 10.5, 29.0], "elements": "O O O O O O Si O O O O O Si Si O O Si O O Si O O Si Si O O O Si O Si Si O O O O O Si O O O Si O O Si Si Si O Si Si Si Si Si O O Si Si O O O O O Si O O Si O O O O O O O Hf O Hf Hf O Hf Hf Hf O Hf O O O O O O O Hf Hf O Hf Hf O O O O Hf O O O Hf O O O O Hf O O O O O Hf O O O Hf Hf Hf O Hf O O O Hf Hf O O O O O O O O O O Hf Hf O O O Hf O O O O O Dy Dy Dy O Dy Ti Dy O O O Dy O O O O O Ti", "tags": "110111010000111101000011111101010110011010100010111110011111100110000001211121212222122121212111212211212112111221112111122221221122122221211122111111111111111111111", "positions_angstrom": [[8.952, 3.274, 13.137], [2.721, -0.262, 13.178], [5.738, 10.232, 6.197], [8.367, 6.936, 14.574], [5.313, 6.334, 13.848], [4.954, 2.334, 9.572], [6.43, 6.566, 7.425], [0.205, 9.063, 11.333], [1.25, 0.537, 7.31], [0.655, 1.933, 5.19], [3.642, 8.702, 6.635], [6.142, 5.999, 8.947], [7.245, 3.281, 12.985], [5.269, 7.03, 9.855], [10.05, 1.364, 9.01], [5.705, 9.618, 13.209], [0.728, 7.141, 7.826], [2.304, 2.054, 9.213], [9.621, 7.134, 5.28], [8.644, 1.46, 8.165], [10.139, 5.967, 7.584], [3.02, 0.403, 5.517], [6.18, 6.223, 12.492], [9.6, 1.887, 13.763], [8.196, 9.633, 11.679], [6.391, 0.667, 10.949], [8.964, 8.957, 16.295], [1.98, 3.105, 13.612], [0.461, 9.756, 5.085], [7.578, 8.328, 10.935], [0.999, 1.764, 8.347], [5.089, 6.221, 11.262], [2.16, 6.698, 7.174], [0.881, 7.352, 9.421], [6.692, 3.166, 11.45], [4.944, 6.432, 6.711], [1.363, 0.512, 5.694], [7.612, 2.311, 9.121], [9.92, 0.835, 12.612], [7.773, 0.113, 7.938], [3.73, 1.281, 9.372], [8.379, 9.39, 5.768], [7.286, 7.327, 12.156], [7.14, 9.61, 6.825], [4.124, 10.233, 6.575], [3.674, 7.267, 7.346], [4.691, 1.462, 12.73], [10.28, 2.947, 6.175], [10.336, 7.623, 10.621], [9.403, 8.08, 15.017], [3.246, 0.894, 12.224], [6.437, 2.122, 10.227], [8.805, 7.768, 10.018], [0.056, 8.493, 7.231], [9.87, 8.713, 5.778], [6.039, 0.526, 12.553], [2.318, 2.259, 12.294], [10.341, 6.486, 11.751], [7.255, 5.015, 12.888], [1.644, 4.67, 13.462], [9.007, 1.616, 15.264], [9.252, 5.818, 6.228], [8.962, 2.128, 6.713], [6.158, 8.381, 10.14], [9.666, 9.761, 12.35], [9.746, 4.379, 5.584], [3.961, 7.389, 8.941], [6.796, 8.162, 7.489], [7.65, 5.815, 6.633], [4.055, 0.388, 8.068], [0.745, 3.134, 7.49], [3.458, 0.385, 10.693], [5.418, 5.765, 22.25], [5.633, 2.758, 16.868], [8.755, -0.557, 17.96], [8.918, 5.083, 18.199], [5.417, 1.881, 23.723], [7.102, 7.41, 19.611], [3.667, 3.177, 23.353], [2.062, -0.284, 17.968], [1.918, 1.882, 23.725], [7.169, 8.428, 23.35], [10.668, -0.602, 21.964], [7.167, 1.927, 21.768], [9.03, 8.591, 19.454], [5.42, 7.133, 23.721], [5.417, 9.573, 23.775], [2.974, 6.367, 18.002], [3.665, 1.926, 21.768], [1.846, 4.696, 18.522], [3.668, 8.427, 23.35], [5.312, 8.546, 20.104], [7.165, 3.177, 23.353], [0.344, 1.884, 19.636], [5.41, 6.096, 19.997], [10.355, 3.559, 18.527], [3.668, -0.601, 21.961], [8.906, 1.077, 20.09], [8.915, 5.763, 22.251], [10.671, 7.178, 21.764], [1.882, 8.629, 19.857], [6.843, 9.008, 18.224], [10.668, 8.425, 23.352], [1.989, 0.734, 20.033], [3.669, 4.65, 21.964], [1.546, 4.862, 16.418], [1.875, 3.296, 20.054], [1.917, 5.763, 22.248], [5.068, 5.367, 16.311], [7.62, 3.713, 18.822], [5.38, 3.11, 19.942], [8.918, 7.132, 23.722], [8.917, 9.574, 23.78], [7.088, 2.005, 19.626], [2.749, 0.06, 16.116], [1.04, 8.494, 17.448], [10.668, 1.925, 21.771], [6.825, 1.706, 15.721], [0.25, 7.511, 19.695], [3.598, 2.255, 19.715], [1.789, 1.956, 17.516], [5.419, 0.514, 22.25], [3.669, 7.176, 21.766], [1.917, 4.323, 23.776], [5.417, 4.323, 23.777], [3.742, 1.894, 16.485], [1.917, 0.513, 22.252], [8.919, 1.882, 23.726], [7.272, 6.264, 17.893], [4.009, 0.845, 18.274], [8.914, 4.323, 23.779], [7.166, 4.649, 21.963], [1.878, 6.02, 20.176], [7.171, 7.178, 21.765], [1.917, 7.132, 23.72], [7.17, -0.599, 21.963], [1.918, 9.573, 23.778], [3.526, 7.446, 19.638], [10.666, 3.177, 23.355], [8.942, 4.5, 16.256], [0.197, 6.19, 18.16], [8.857, 6.096, 20.094], [8.919, 0.515, 22.254], [10.665, 4.65, 21.965], [9.717, 9.098, 13.814], [7.174, 1.459, 13.363], [3.102, 2.999, 14.816], [3.552, 3.625, 18.124], [3.55, 5.394, 14.884], [9.982, 5.523, 13.501], [5.529, 4.637, 18.295], [0.211, 7.085, 15.183], [6.958, 5.485, 15.373], [5.275, -0.701, 18.778], [3.977, 9.378, 14.619], [5.213, 0.596, 15.58], [10.516, 0.394, 18.184], [2.88, 7.416, 15.398], [10.634, 2.947, 16.389], [3.802, 8.89, 18.135], [0.597, 2.445, 14.248], [5.612, 0.6, 20.117], [6.63, 3.421, 14.545], [7.502, 1.041, 17.701], [1.545, 6.994, 16.561]]}, "notes_on_the_results": {"known_limit": "Where our DFT code holds a lanthanide's 4f shell in the core, it uses pslibrary's PAW files with an added f projector. That projector was set by agreement with VASP, so a repeat in VASP isn't wholly independent. "}, "run_times": ["melt and quench of 2 cells with the learned potential PET-MAD, 64 runs (165 atoms): 1,990 to 5,839 s each on 4 vCPUs (AMD EPYC, Intel Xeon).", "r²SCAN relaxation in our DFT code, 128 runs (165 atoms): 114 to 1,464 s each on 16 vCPUs (AMD EPYC, Intel Xeon).", "HSE06 single point in our DFT code, 4 runs (165 atoms): 517 to 882 s each on 16 vCPUs (AMD EPYC)."]}